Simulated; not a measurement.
{"formula": "Na2Mn2O3", "space_group": "P4_32_12", "property": "Bader charges", "method": {"name": "r²SCAN+U (U = 1.7 eV on Mn), with Bader's analysis of the density", "program": "our DFT code", "known_error": "In our tests on over 100 crystals, our DFT code's and VASP's mean charges of an element differed by 0.01 e in the median, and by about 0.3 e at most, in perchlorates, where our DFT code's match a calculation with all the electrons."}, "notes": ["A Bader charge is not an oxidation state: in a salt it's usually smaller, and in an alloy it also counts how the atoms share the space.", "Our own script averages the atoms' charges, and gives any maximum of the density on a bond between two like atoms of a non-metal or metalloid to those atoms.", "The remaining notes are on the crystal's structure and ground state.", "In our tests on oxides of divalent Mn or Ni, the gap in r²SCAN with a U was mostly too narrow, by up to 1.8 eV.", "r²SCAN+U can choose the wrong magnetic order, or give one to a crystal that really has none."], "caution": "The crystal's structure or ground state is in some doubt; see the notes after the results.", "structure": {"cell": {"a": 6.384, "c": 9.256}, "sites": [["Na", "8b", 0.0208, 0.2373, 0.3637], ["Mn", "8b", 0.0402, 0.2582, 0.8862], ["O", "4a", 0.688, 0.688, 0], ["O", "8b", 0.0047, 0.2557, 0.1077]], "relaxed_in": "r²SCAN+U (U = 1.7 eV on Mn)", "starting_structure": "a measured one from the Crystallography Open Database"}, "values": {"mean_charges_e": {"Na": 0.86, "Mn": 1.36, "O": -1.47}, "mean_basin_volumes_Å3": {"Na": 8.6, "Mn": 13.0, "O": 17.0}}, "ground_state": {"method": "r²SCAN+U", "program": "our DFT code", "energy_above_hull_meV_per_atom": 0, "magnetic_order": "antiferromagnetic"}, "notes_on_the_results": {"notes": ["The remaining notes are on the crystal's structure and ground state.", "Learned potentials relaxed some other structures of this formula and put them higher, and DFT didn't calculate them, so one may still be lower.", "The lowest calculated mixture of competing phases rests on the fitted energy of Mn, with which that metal's compounds are usually off by 0.1 eV for each of its atoms, and seldom by over 0.3. Alloys and other metal-rich compounds of Mn are left out in r²SCAN+U, and one of them might lower the mixture."]}, "run_times": {"this_property": ["Our DFT code, r²SCAN+U single point with Bader charges (28 atoms, 96 k-points, spin-polarised): 62 s on 16 vCPUs (AMD EPYC)."]}}